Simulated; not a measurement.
{"formula": "Li6BeO4", "space_group": "P6_3mc", "property": "electric field gradients and quadrupole couplings", "method": {"name": "r²SCAN", "program": "dft", "known_error": "In our tests on 74 crystals, 83 quadrupole couplings of various elements lay typically 10% from the measured ones, and within 25% four times in five, though small ones can be far off."}, "notes": ["The gradients are for atoms at rest. Vzz is the tensor's principal value of largest size. A coupling is the size of eQVzz/h, for the isotope's tabulated quadrupole moment Q (Stone, IAEA, INDC(NDS)-0833, 2021). A site's number counts its element's sites in the structure's order.", "The remaining notes are on the crystal's structure and ground state.", "The gap in r²SCAN is typically 20 to 30% too narrow, by our tests."], "structure": {"cell": {"a": 6.282, "c": 4.886}, "sites": [["Li", "6c", 0.1431, 0.8569, 0], ["Li", "6c", 0.4619, 0.5381, 0.3312], ["Be", "2b", "1/3", "2/3", 0.7248], ["O", "2b", "1/3", "2/3", 0.059], ["O", "6c", 0.1895, 0.8105, 0.613]], "relaxed_in": "r²SCAN", "starting_structure": "a calculated one from the Alexandria database"}, "values": {"sites": {"Li1": {"Vzz_1e21_V_per_m2": 0.22, "asymmetry": 0.6, "Vzz_axis": "at 82° to its shortest bond (to O)", "isotope": "7Li", "quadrupole_coupling_size_MHz": 0.217, "highest_NQR_line_MHz": 0.115}, "Li2": {"Vzz_1e21_V_per_m2": -0.12, "asymmetry": 0.74, "Vzz_axis": "along c", "isotope": "7Li", "quadrupole_coupling_size_MHz": 0.116, "highest_NQR_line_MHz": 0.063}, "Be": {"Vzz_1e21_V_per_m2": -0.046, "asymmetry": 0.0, "isotope": "9Be", "quadrupole_coupling_size_MHz": 0.059, "highest_NQR_line_MHz": 0.029}, "O1": {"Vzz_1e21_V_per_m2": 0.77, "asymmetry": 0.0, "isotope": "17O", "quadrupole_coupling_size_MHz": 0.479, "highest_NQR_line_MHz": 0.144}, "O2": {"Vzz_1e21_V_per_m2": 1.85, "asymmetry": 0.17, "isotope": "17O", "quadrupole_coupling_size_MHz": 1.14, "highest_NQR_line_MHz": 0.341}}}, "ground_state": {"method": "r²SCAN", "program": "dft", "energy_above_hull_meV_per_atom": 15, "magnetic_order": "none"}, "run_times": {"this_property": ["r²SCAN single point with electric field gradients (22 atoms, 288 k-points): 13 s on 4 vCPUs (AMD EPYC)."]}}